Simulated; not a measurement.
{"series": "Guests put into the same voids of amorphous TiB₂, in which only the guest changes", "guest": "Y", "host": "amorphous TiB₂", "what": "One extra Y atom, put in turn into each cell's roomiest void and the roomiest that lies 4.5 Å or more from that, and the lowest way that was found out of the place in which it comes to rest. That can be the site of a host atom, which it has pushed away. These are single hops, often uphill or with neighbours moving too, and not a path across the film.", "method": "Plane-wave PAW DFT in our DFT code, in neutral cells at the host's own lattice, with a Gaussian smearing of 0.1 eV and no vibrational terms. r²SCAN relaxed the atoms to about 0.025 eV/Å, and ran climbing-image elastic bands to 0.06, at the one k-point (¼, ¼, ¼) and without the program's default test that a top has only one unstable direction. Its energies are single points with a search for lower electronic states, on a shifted 2×2×2 mesh, with a smooth cutoff centred on 510 eV, and are extrapolated to no smearing. PBEsol and RPBE have the same structures, scaled to the host's volume in that functional, with no relaxation or search of their own, so a very low barrier can come out negative. They start from r²SCAN's state, or for a foreign guest from V to Ni afresh, with a moment on it.", "search": "The learned potential PET-MAD-S 1.6 let the guest fall, up to six times, to any lower state that it found within 2 Å or behind a barrier under 0.3 eV. It then pulled it in up to 16 directions until it rested in a well 2 Å or more away, and relaxed up to six of those paths. r²SCAN ran up to four of the lowest. From r²SCAN's start, another learned potential then made bands to up to 32 points around the guest, and r²SCAN ran up to three of the lowest. Where r²SCAN met a lower start, both searches proposed again from there, for up to six rounds in all. r²SCAN's lowest band from the last start that moves the guest 1.8 Å or more is given, with any that ends in a well preferred.", "definitions": "The solution energy is the cell's with the guest, less the host's and that of an atom of the guest's element. Where the host relaxed to a lower state once the guest was taken out, that state is the reference (host_settled_by_eV). The barrier is the path's top over its start, and the top over the element is the sum of those two. Any settling of the glass along the path counts in its top and end. An element's reference is its crystal, relaxed in each functional: hexagonal close-packed Y (μB an atom: 0.7 in r²SCAN, though the real metal is no magnet). A rate is (kT/h) exp(−barrier/kT), with that prefactor assumed, for a guest that is already at the start. It ignores the hop back, and so is no rate of diffusion. Neighbours lie within 0.45 Å of the sum of the two covalent radii. Charges and volumes are Bader's, and are null where the program warned of unstable basins at or beside the guest, and for Be, whose charges proved erratic. Moments are Hirshfeld's, and in a host that is otherwise no magnet a small one on the cell alone may be an artefact. atoms_near lists those within 3.6 Å of the guest, by their x, y and z from it in Å. band is at the one k-point, and gives each image's distance of the guest from its start in Å, and its energy in eV. Of the other bands, an unfinished one was usually stopped as too high, so its top is no saddle, and one to no well ends under 0.05 eV below its top. band's_warnings are the program's own codes. estimated_change_at_a_relaxed_volume_eV comes from the pressures and the bulk modulus, and isn't included in any value.", "lab_check": "This missed its check. It rests on three loose measurements of Cu's activation energy, with a mark of 25% on average. The last probably includes the energy of solution, and our mean top over the element is 58% under it. We found no value that we could use for amorphous Ta–N, Ta–Si–N, Ti–Si–N, W–N or a carbide. In 32 scored cases in metallic glasses the same barrier was on average 53% off, and too low in all. So these single hops' barriers and rates shouldn't be taken for those of long-range diffusion. No solution energy was checked.", "known_errors": "Sites differ, so in nitrides and carbides a case's mean solution energy has a standard error of about 0.24 eV (34% of its typical size), and its mean barrier one of 0.23 eV (18%). In other hosts those are 0.16 eV (26%) and 0.18 eV (16%). A missed path leaves a barrier too high, and a missed site leaves a solution energy too high and usually its barrier too low. A settling of the glass that no run exposed counts as binding, and leaves a solution energy too low. The later rounds of the search lowered the first round's top by over 0.1 eV in 161 of 791 voids. In 5% of hops the motion across the top is chiefly the host's, so the barrier of the guest's own step may differ. In 15 cases, a search twice as hard from another seed moved 90 solution energies by a mean of 0.24 eV (31% of their mean size): 22 down and 14 up by over 0.1 eV, and at worst by 2.0. It moved 88 barriers by a mean of 0.29 eV (22% of their mean size): 22 down and 24 up by over 0.1 eV, and at worst by 2.5. It moved those 15 cases' mean barriers by a mean of 0.16 eV (12% of their mean size). Going from the one k-point to the mesh moved 1309 barriers of voids and vacancies by a mean of 0.05 eV (5% of their mean size), and a 3×3×3 mesh then moved 16 voids' barriers by a mean of 0.02 eV (1% of their mean size). VASP's r²SCAN, on the same structures, differed from 23 barriers by a mean of 0.005 eV (0.5% of their mean size). The test of a top's order left 13 voids' barriers unchanged, 12 of them in metallic glasses. Three more, in trial cells of nitrides, gave no comparison, as the repeat found a lower start. No larger cell was tried.", "the_host": {"cells": "3 periodic cells with no surface, chosen from four or five for a low energy and no strong Bragg peak, though so small a cell can be partly ordered or demixed. Learned potentials quenched them from the melt (NEP89, under 1 GPa, at about 100 and 500 K/ps). The learned PET-MAD-S 1.6 annealed each briefly and kept whichever of 450 or more local disturbances, swaps of unlike atoms among them, lowered it, and r²SCAN relaxed it to about zero stress. Such a glass can still settle further, and a deposited film can be more porous, less pure or crystalline.", "atoms_in_a_cell": {"B": 80, "Ti": 40}, "in_r²SCAN_without_spin": {"density_g_cm3": 4.17, "one_cell's_rough_bulk_modulus_GPa": 210, "states_at_the_Fermi_level_per_eV_and_atom": 0.28, "mean_Bader_charges_e": {"B": -0.72, "Ti": 1.43}}}, "over_the_voids": {"solution_energy_eV": {"count": 6, "mean": {"PBEsol": -1.65, "RPBE": -1.18}, "r²SCAN's_range": [1.12], "r²SCAN's_standard_error": 0.77, "methods'_agreement_beyond_0.05_eV": {"on_each_member's_sign": {"agree": 6, "disagree": 0}, "on_each_pair's_order": {"agree": 15, "disagree": 0}}}, "barrier_eV": {"count": 5, "mean": {"r²SCAN": 4.15, "PBEsol": 4.28, "RPBE": 3.98}, "r²SCAN's_range": [0.92, 6.37], "r²SCAN's_standard_error": 1.0, "methods'_agreement_beyond_0.05_eV": {"on_each_member's_sign": {"agree": 5, "disagree": 0}, "on_each_pair's_order": {"agree": 9, "disagree": 1}}}, "top_over_the_element_eV": {"count": 5, "mean": {"r²SCAN": 2.72, "PBEsol": 2.55, "RPBE": 2.69}, "r²SCAN's_range": [-2.06, 6.2], "r²SCAN's_standard_error": 1.41, "methods'_agreement_beyond_0.05_eV": {"on_each_member's_sign": {"agree": 5, "disagree": 0}, "on_each_pair's_order": {"agree": 9, "disagree": 1}}}}, "voids": [{"cell": 1, "doubts": ["Some of these results are doubtful; see the notes after them."], "solution_energy_eV": {"PBEsol": -4.3, "RPBE": -3.72}, "barrier_eV": {"r²SCAN": 6.19, "PBEsol": 6.41, "RPBE": 5.99}, "top_over_the_element_eV": {"PBEsol": 2.12, "RPBE": 2.27}, "end_over_start_eV": {"r²SCAN": 5.72, "PBEsol": 5.87, "RPBE": 5.5}, "log10_of_the_hop's_rate_per_s": {"100 °C": {"r²SCAN": -70.7, "PBEsol": -73.7, "RPBE": -67.9, "spread": 5.8}, "400 °C": {"r²SCAN": -33.2, "PBEsol": -34.9, "RPBE": -31.7, "spread": 3.2}}, "host_settled_by_eV": {"r²SCAN": 0.95}, "in_r²SCAN": {"start's_distance_from_the_void_Å": 1.0, "at_the_start": {"neighbours": {"B": {"count": 12, "shortest_Å": 2.41, "mean_Å": 2.64}, "Ti": {"count": 8, "shortest_Å": 3.02, "mean_Å": 3.24}}, "charge_e": 1.6, "volume_Å³": 12.9, "moment_μB": 0.0, "atoms_near": "B -1.25 2.02 -0.40; B 2.51 0.01 -0.03; B -2.04 -0.91 1.16; B -0.53 -2.26 -1.16; B 0.47 -1.19 -2.30; B -1.40 1.17 -1.91; B -2.07 -1.61 -0.42; B 2.08 0.85 1.48; B 2.05 1.78 -0.04; B 0.01 0.48 -2.69; B 2.22 -0.90 1.33; B -1.78 1.79 1.22; Ti 1.82 -2.29 -0.74; Ti 0.48 2.57 -1.69; Ti -3.10 0.50 -0.36; Ti 0.44 2.81 1.53; Ti 0.81 -0.45 3.11; Ti -0.96 -2.94 1.03; Ti 2.35 0.31 -2.26; B -0.91 1.62 2.85"}, "host_atoms_displaced_over_1_Å_at_the_start": {"B": 7, "Ti": 2}, "rise_in_the_cell's_pressure_on_insertion_GPa": 1.88, "estimated_change_at_a_relaxed_volume_eV": {"solution_energy": -0.15, "barrier": -0.54}, "at_the_top": {"neighbours": {"B": {"count": 10, "shortest_Å": 2.46, "mean_Å": 2.66}, "Ti": {"count": 7, "shortest_Å": 2.83, "mean_Å": 3.37}}, "charge_e": 1.61, "volume_Å³": 14.7, "moment_μB": 0.0}, "moving_most_across_the_top": "the guest", "at_the_end": {"neighbours": {"B": {"count": 10, "shortest_Å": 2.58, "mean_Å": 2.81}, "Ti": {"count": 9, "shortest_Å": 2.94, "mean_Å": 3.24}}, "charge_e": 1.61, "volume_Å³": 14.3, "moment_μB": 0.0}, "jump_Å": 2.77, "neighbours_left_behind": 13, "other_atoms_that_moved_over_1_Å": ["B 2.3", "Ti 2.2", "B 1.3"], "band": [[0.0, 0.0], [0.0, 0.46], [0.1, 1.71], [0.1, 3.36], [0.7, 5.12], [1.9, 5.94], [2.8, 5.52]], "moved_with_spin": false, "rise_in_the_cell's_pressure_from_start_to_top_GPa": 3.27}, "notes_on_the_results": {"doubts": ["The host settled by 0.9 eV around this guest, so its cell is no longer quite the one that other guests met."]}}, {"cell": 1, "solution_energy_eV": {"r²SCAN": -2.98, "PBEsol": -3.34, "RPBE": -2.74}, "barrier_eV": {"r²SCAN": 0.92, "PBEsol": 0.99, "RPBE": 0.94}, "top_over_the_element_eV": {"r²SCAN": -2.06, "PBEsol": -2.35, "RPBE": -1.8}, "end_over_start_eV": {"r²SCAN": 0.59, "PBEsol": 0.58, "RPBE": 0.6}, "log10_of_the_hop's_rate_per_s": {"100 °C": {"r²SCAN": 0.5, "PBEsol": -0.5, "RPBE": 0.1, "spread": 1.0}, "400 °C": {"r²SCAN": 6.3, "PBEsol": 5.7, "RPBE": 6.1, "spread": 0.6}}, "host_settled_by_eV": {"r²SCAN": 0.04}, "in_r²SCAN": {"start's_distance_from_the_void_Å": 0.9, "at_the_start": {"neighbours": {"B": {"count": 10, "shortest_Å": 2.41, "mean_Å": 2.61}, "Ti": {"count": 9, "shortest_Å": 2.98, "mean_Å": 3.34}}, "charge_e": 1.6, "volume_Å³": 13.6, "moment_μB": 0.0, "atoms_near": "B -1.42 1.82 -0.69; B -2.00 -1.50 -0.43; B 2.45 -0.11 -0.66; B -1.83 1.49 0.94; B 1.60 -1.43 -1.42; B -0.51 2.48 0.73; B -1.71 -0.66 -1.93; B 1.91 1.58 -1.03; B -0.39 1.55 2.20; B -1.19 -2.35 0.98; Ti 2.08 -1.99 0.74; Ti 1.74 2.29 1.09; Ti -2.16 -0.28 2.21; Ti -0.36 -2.33 -2.12; Ti 0.17 3.11 -1.28; B 3.13 0.41 1.25; B 2.17 0.56 2.59; Ti -0.93 1.12 -3.10; B 0.29 -2.84 1.97; Ti -3.26 0.71 -0.93; Ti 2.07 0.45 -2.89"}, "host_atoms_displaced_over_1_Å_at_the_start": {"B": 10, "Ti": 2}, "rise_in_the_cell's_pressure_on_insertion_GPa": 1.75, "estimated_change_at_a_relaxed_volume_eV": {"solution_energy": -0.22, "barrier": 0.0}, "at_the_top": {"neighbours": {"B": {"count": 15, "shortest_Å": 2.54, "mean_Å": 2.84}, "Ti": {"count": 7, "shortest_Å": 2.86, "mean_Å": 3.41}}, "charge_e": 1.71, "volume_Å³": 13.8, "moment_μB": 0.0, "atoms_near": "B -0.92 2.15 0.97; B -0.13 -2.54 0.66; B -1.70 -2.00 -0.25; B 1.93 0.37 -1.81; B -1.57 -1.81 1.44; B 2.66 0.90 -0.07; B -0.87 2.59 -0.72; B 2.12 1.21 1.47; Ti 1.86 -2.05 -0.70; Ti -2.71 0.15 0.95; B -1.30 -0.52 2.53; B -1.08 1.17 2.44; B 1.07 -0.89 -2.57; B -2.26 1.85 -0.36; B -2.35 -1.05 -1.62; Ti 1.29 2.76 -0.17; B 1.34 -2.30 1.52; B 1.54 0.31 2.72; B -1.78 1.89 -2.10; B 1.47 2.06 -2.29; B -2.02 0.15 -2.80; B 1.29 -1.39 2.92; B 3.39 -0.33 -0.93"}, "moving_most_across_the_top": "the guest", "at_the_end": {"neighbours": {"B": {"count": 13, "shortest_Å": 2.53, "mean_Å": 2.71}, "Ti": {"count": 7, "shortest_Å": 2.83, "mean_Å": 3.28}}, "charge_e": 1.65, "volume_Å³": 13.5, "moment_μB": 0.0}, "jump_Å": 2.12, "neighbours_left_behind": 12, "other_atoms_that_moved_over_1_Å": ["B 1.4"], "band": [[0.0, 0.0], [0.1, 0.2], [0.1, 0.18], [0.3, 0.17], [0.7, 0.53], [1.4, 0.92], [1.9, 0.75], [2.1, 0.63]], "other_bands'_tops_eV": ["0.92"], "moved_with_spin": false, "rise_in_the_cell's_pressure_from_start_to_top_GPa": -0.01}}, {"cell": 2, "took_the_site_of_a_host_atom": "Ti", "no_barrier": "The search confirmed no path to another well. That sets no bound on its barrier.", "solution_energy_eV": {"PBEsol": -1.25, "RPBE": -0.64}, "in_r²SCAN": {"start's_distance_from_the_void_Å": 1.9, "at_the_start": {"neighbours": {"B": {"count": 11, "shortest_Å": 2.32, "mean_Å": 2.66}, "Ti": {"count": 9, "shortest_Å": 3.16, "mean_Å": 3.37}}, "charge_e": 1.62, "volume_Å³": 13.5, "moment_μB": 0.0, "atoms_near": "B -0.35 0.88 2.12; B 1.69 0.85 -1.64; B -1.17 -1.90 -1.15; B 2.02 1.51 -0.14; B 1.58 -2.00 0.15; B 1.50 -1.31 1.70; B -1.81 1.35 1.38; B -1.35 -2.15 0.82; B 0.20 -0.62 2.70; B 1.26 2.74 0.67; B 0.71 0.53 -2.97; Ti -2.96 -1.07 -0.29; Ti 1.88 -1.48 -2.08; Ti -1.68 -0.19 -2.70; Ti 3.17 -0.38 0.23; Ti 1.97 0.96 2.47; Ti -2.07 -0.64 2.57; Ti -2.20 2.39 -0.89; B -0.38 -2.27 -2.63"}, "host_atoms_displaced_over_1_Å_at_the_start": {"B": 3, "Ti": 1}, "rise_in_the_cell's_pressure_on_insertion_GPa": 2.21, "estimated_change_at_a_relaxed_volume_eV": {"solution_energy": -0.08}}}, {"cell": 2, "solution_energy_eV": {"PBEsol": -1.72, "RPBE": -1.01}, "barrier_eV": {"r²SCAN": 3.53, "PBEsol": 3.76, "RPBE": 3.3}, "top_over_the_element_eV": {"r²SCAN": 2.39, "PBEsol": 2.03, "RPBE": 2.29}, "end_over_start_eV": {"r²SCAN": 3.45, "PBEsol": 3.56, "RPBE": 3.21}, "log10_of_the_hop's_rate_per_s": {"100 °C": {"r²SCAN": -34.8, "PBEsol": -37.8, "RPBE": -31.7, "spread": 6.1}, "400 °C": {"r²SCAN": -13.3, "PBEsol": -15.0, "RPBE": -11.6, "spread": 3.4}}, "in_r²SCAN": {"start's_distance_from_the_void_Å": 1.5, "at_the_start": {"neighbours": {"B": {"count": 11, "shortest_Å": 2.53, "mean_Å": 2.73}, "Ti": {"count": 8, "shortest_Å": 2.67, "mean_Å": 3.39}}, "charge_e": 1.54, "volume_Å³": 14.2, "moment_μB": 0.0, "atoms_near": "B 2.02 0.39 -1.47; B 0.48 0.39 -2.49; B 1.85 -0.78 1.62; B 2.47 -0.74 -0.17; B -1.96 1.52 -0.82; Ti -2.54 -0.44 0.67; B -1.08 1.11 -2.24; B -1.81 1.89 0.82; B 1.03 0.63 2.53; B 1.29 -1.01 -2.33; Ti 2.33 1.58 0.61; B -0.84 -2.78 0.25; Ti 1.43 -2.72 0.06; B 0.71 2.27 2.07; B -2.13 -2.43 -0.99; Ti 1.30 2.51 -2.02; B -0.44 -3.17 -1.47; Ti -1.47 -1.12 -3.04"}, "host_atoms_displaced_over_1_Å_at_the_start": {"B": 5, "Ti": 1}, "rise_in_the_cell's_pressure_on_insertion_GPa": 1.7, "estimated_change_at_a_relaxed_volume_eV": {"solution_energy": -0.04, "barrier": -0.16}, "at_the_top": {"neighbours": {"B": {"count": 9, "shortest_Å": 2.39, "mean_Å": 2.73}, "Ti": {"count": 7, "shortest_Å": 2.84, "mean_Å": 3.13}}, "charge_e": 1.43, "volume_Å³": 14.6, "moment_μB": 0.0, "cell's_moment_μB": 0.4, "atoms_near": "B -1.42 0.40 1.88; B -1.75 0.94 -1.52; B 1.87 -1.63 0.63; B -1.31 2.02 1.10; B -2.46 -0.85 1.06; B -2.41 1.46 -0.09; B -1.86 -0.61 -2.05; Ti 0.50 0.13 -2.79; B 1.98 -1.87 -1.07; Ti 2.69 1.35 -0.30; Ti -0.73 -1.94 2.24; Ti -0.39 -2.72 -1.38; B 1.01 2.79 -0.84; Ti 0.96 2.44 1.65; B -2.09 -2.39 0.45; Ti -1.09 2.94 -1.22; B -2.76 -1.76 -1.02; Ti 2.57 -0.32 2.26; B 3.31 -1.02 -0.11"}, "moving_most_across_the_top": "B, 2.8 Å from the guest", "at_the_end": {"neighbours": {"B": {"count": 10, "shortest_Å": 2.33, "mean_Å": 2.7}, "Ti": {"count": 9, "shortest_Å": 2.94, "mean_Å": 3.35}}, "charge_e": 1.5, "volume_Å³": 14.1, "moment_μB": 0.0}, "jump_Å": 2.36, "neighbours_left_behind": 9, "other_atoms_that_moved_over_1_Å": ["B 2.2", "B 2.2", "B 1.6", "Ti 1.4", "B 1.4", "Ti 1.2", "B 1.1"], "band": [[0.0, 0.0], [0.3, 0.82], [0.7, 1.99], [1.2, 2.39], [1.5, 2.42], [1.7, 3.0], [1.9, 3.01], [2.1, 3.06], [2.2, 3.61], [2.3, 3.53], [2.4, 3.45]], "moved_with_spin": false, "rise_in_the_cell's_pressure_from_start_to_top_GPa": 1.84}}, {"cell": 3, "solution_energy_eV": {"r²SCAN": 1.12, "PBEsol": 1.16, "RPBE": 1.17}, "barrier_eV": {"r²SCAN": 3.74, "PBEsol": 3.68, "RPBE": 3.52}, "top_over_the_element_eV": {"r²SCAN": 4.86, "PBEsol": 4.84, "RPBE": 4.68}, "end_over_start_eV": {"r²SCAN": 2.86, "PBEsol": 2.74, "RPBE": 2.64}, "log10_of_the_hop's_rate_per_s": {"100 °C": {"r²SCAN": -37.6, "PBEsol": -36.8, "RPBE": -34.6, "spread": 3.0}, "400 °C": {"r²SCAN": -14.9, "PBEsol": -14.4, "RPBE": -13.2, "spread": 1.7}}, "in_r²SCAN": {"start's_distance_from_the_void_Å": 1.8, "at_the_start": {"neighbours": {"B": {"count": 9, "shortest_Å": 2.52, "mean_Å": 2.68}, "Ti": {"count": 9, "shortest_Å": 2.78, "mean_Å": 3.22}}, "charge_e": 1.49, "volume_Å³": 13.9, "moment_μB": 0.0, "atoms_near": "B 0.24 1.07 2.27; B 0.54 0.86 -2.35; B -2.25 -0.40 -1.20; B 0.16 2.21 -1.40; B -2.44 1.03 -0.22; B -1.24 2.39 -0.30; Ti -2.32 -1.06 1.09; B 1.96 -1.76 -0.88; Ti 2.36 -0.23 1.51; B -0.56 -2.29 1.55; B -1.45 0.77 2.37; Ti -0.85 -1.53 -2.51; Ti 2.45 1.41 -1.34; Ti 0.84 3.00 0.47; B 1.68 1.88 2.06; Ti -1.66 1.51 -2.43; B 2.38 -2.37 0.70; B -1.62 -3.02 0.39; Ti 0.23 -1.09 3.27; B 1.11 -2.70 1.91; Ti 0.48 -3.45 -0.24"}, "host_atoms_displaced_over_1_Å_at_the_start": {"B": 7, "Ti": 2}, "rise_in_the_cell's_pressure_on_insertion_GPa": 5.51, "estimated_change_at_a_relaxed_volume_eV": {"solution_energy": -0.51, "barrier": -0.39}, "at_the_top": {"neighbours": {"B": {"count": 10, "shortest_Å": 2.33, "mean_Å": 2.62}, "Ti": {"count": 9, "shortest_Å": 2.54, "mean_Å": 3.33}}, "charge_e": 1.52, "volume_Å³": 13.2, "moment_μB": 0.0}, "moving_most_across_the_top": "B, 2.3 Å from the guest", "at_the_end": {"neighbours": {"B": {"count": 10, "shortest_Å": 2.36, "mean_Å": 2.61}, "Ti": {"count": 9, "shortest_Å": 2.88, "mean_Å": 3.32}}, "charge_e": 1.53, "volume_Å³": 13.1, "moment_μB": 0.0}, "jump_Å": 2.97, "neighbours_left_behind": 11, "other_atoms_that_moved_over_1_Å": ["B 1.6", "B 1.4"], "band": [[0.0, 0.0], [0.0, -0.04], [0.1, 0.9], [0.4, 1.25], [1.1, 1.99], [2.0, 2.55], [2.2, 2.95], [2.5, 3.72], [2.7, 3.51], [2.7, 3.06], [3.0, 2.91]], "band's_warnings": ["neb_end_point"], "moved_with_spin": false, "rise_in_the_cell's_pressure_from_start_to_top_GPa": 1.86}}, {"cell": 3, "took_the_site_of_a_host_atom": "B", "solution_energy_eV": {"r²SCAN": -0.17, "PBEsol": -0.44, "RPBE": -0.11}, "barrier_eV": {"r²SCAN": 6.37, "PBEsol": 6.53, "RPBE": 6.14}, "top_over_the_element_eV": {"r²SCAN": 6.2, "PBEsol": 6.09, "RPBE": 6.03}, "end_over_start_eV": {"r²SCAN": 5.07, "PBEsol": 5.0, "RPBE": 4.87}, "log10_of_the_hop's_rate_per_s": {"100 °C": {"r²SCAN": -73.1, "PBEsol": -75.3, "RPBE": -70.0, "spread": 5.3}, "400 °C": {"r²SCAN": -34.5, "PBEsol": -35.8, "RPBE": -32.8, "spread": 3.0}}, "in_r²SCAN": {"start's_distance_from_the_void_Å": 1.0, "at_the_start": {"neighbours": {"B": {"count": 12, "shortest_Å": 2.43, "mean_Å": 2.64}, "Ti": {"count": 8, "shortest_Å": 2.71, "mean_Å": 3.16}}, "charge_e": 1.56, "volume_Å³": 12.5, "moment_μB": 0.0, "atoms_near": "B 2.22 0.89 0.37; B -1.06 2.18 -0.39; B 1.33 1.12 1.90; B 0.05 0.59 -2.53; B 2.45 -0.77 -0.51; B -1.17 -0.57 -2.28; B 0.10 2.08 -1.60; B -1.25 -1.77 1.50; Ti -2.45 -1.09 -0.39; B -2.42 1.29 -0.12; B 0.40 -2.49 1.22; B -0.06 2.13 1.85; B 1.63 -2.30 -0.08; Ti 0.92 -1.55 -2.43; Ti -0.49 0.32 2.97; Ti 2.16 -1.02 1.89; Ti 1.03 2.99 0.29; B -2.47 -0.54 2.02; B 0.00 -1.81 2.70; Ti 2.31 1.18 -2.02; Ti -2.10 1.47 -2.36; Ti -0.61 -3.43 -0.45"}, "host_atoms_displaced_over_1_Å_at_the_start": {"B": 2}, "rise_in_the_cell's_pressure_on_insertion_GPa": 4.08, "estimated_change_at_a_relaxed_volume_eV": {"solution_energy": -0.28, "barrier": -0.37}, "at_the_top": {"neighbours": {"B": {"count": 10, "shortest_Å": 2.41, "mean_Å": 2.72}, "Ti": {"count": 8, "shortest_Å": 2.64, "mean_Å": 3.36}}, "charge_e": 1.54, "volume_Å³": 13.9, "moment_μB": 0.0, "atoms_near": "B 2.32 -0.63 0.16; B -1.41 0.31 1.96; B 1.38 -1.76 1.03; B -1.21 1.05 -1.95; Ti 1.04 0.21 -2.41; Ti -2.43 1.12 0.11; B 0.00 -0.10 2.71; B 2.53 0.99 -0.25; B -2.34 -0.58 -1.36; B -1.09 -0.54 -2.58; Ti 2.14 0.71 2.10; B 0.45 -3.09 0.20; B 0.08 2.23 -2.20; Ti -1.57 -2.63 -1.34; B 1.13 -1.35 2.86; B 2.11 2.54 0.61; B 0.63 -2.99 -1.50; Ti -1.06 -2.18 2.53; B -0.79 3.44 0.37"}, "moving_most_across_the_top": "the guest", "at_the_end": {"neighbours": {"B": {"count": 10, "shortest_Å": 2.34, "mean_Å": 2.62}, "Ti": {"count": 10, "shortest_Å": 2.82, "mean_Å": 3.37}}, "charge_e": 1.54, "volume_Å³": 13.0, "moment_μB": 0.0}, "jump_Å": 3.23, "neighbours_left_behind": 13, "other_atoms_that_moved_over_1_Å": ["Ti 2.4", "B 1.1"], "band": [[0.0, 0.0], [0.0, 0.62], [0.1, 0.53], [0.5, 3.41], [0.8, 5.36], [1.8, 6.4], [2.6, 5.84], [3.1, 5.27], [3.2, 4.48], [3.2, 4.29], [3.2, 5.03]], "band's_warnings": ["neb_end_point"], "proposed_paths_that_gave_no_band": 1, "moved_with_spin": false, "rise_in_the_cell's_pressure_from_start_to_top_GPa": 2.15}}], "run_times": ["a search for paths on the learned potential PET-MAD-S 1.6 (121 atoms): 5,395 s on 16 vCPUs (AMD EPYC).", "r²SCAN relaxations and elastic bands in our DFT code, for a guest in a void, 8 runs (121 atoms): 11 to 72 s each on one H100.", "searches for saddles and their ends with a learned potential, and not DFT, 7 runs (121 atoms): 2 to 44 s each on one shared H100.", "a search for paths on the learned potential PET-MAD-S 1.6, 2 runs (121 atoms): 668 to 1,835 s each on 4 vCPUs (AMD EPYC).", "searches for lower electronic states, and single points in r²SCAN, PBEsol and RPBE, in our DFT code, 9 runs (120 to 121 atoms): 22 to 84 s each on one H100.", "r²SCAN relaxation of an element's crystal in our DFT code (2 atoms): 22 s on 8 vCPUs (AMD EPYC).", "PBEsol relaxation of an element's crystal in our DFT code (2 atoms): 14 s on 8 vCPUs (AMD EPYC).", "RPBE relaxation of an element's crystal in our DFT code (2 atoms): 13 s on 8 vCPUs (AMD EPYC).", "searches for lower electronic states, and single points in r²SCAN, PBEsol and RPBE, in our DFT code, 2 runs (120 atoms): 23 to 28 s each on one H200."]}